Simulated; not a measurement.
{"formula": "MnVF5·2H2O", "space_group": "Imma", "property": "electronic permittivity and Born charges", "method": {"name": "HSE06 perturbation theory, with the ions held, on the structure from r²SCAN+U (U = 1.7 eV on Mn and 1 eV on V), in its magnetic order and averaged over that order's domains", "program": "dft", "known_error": "In our tests of HSE06 on 15 magnetic insulators, beside four in which it gave no value or didn't finish, the electronic permittivity was typically 6% from the measured one, and no crystal's mean error was much over 10%, except in two compounds of Eu, whose values were 20 and 51% too high, but no tested crystal was molecular or hydrogen-bonded."}, "notes": ["The indices and the reflectance, at normal incidence, hold well below the gap and above the vibrations, and the polarisability is by Clausius and Mossotti's relation. A single permittivity is a mean over directions, and the single index and the reflectance follow from the mean electronic permittivity. The principal indices are listed lowest first, and the birefringence is their spread.", "Tensors have x along a and y in the plane of a and b, and a Born tensor is that of the atom at its site's listed position, with a row for each direction of the field. An element's sites are numbered in the structure's order.", "The structure's stability wasn't tested in HSE06.", "The remaining notes are on the crystal's structure and ground state.", "In our tests on five chlorides and bromides, the gap in r²SCAN with a U was up to 1.5 eV too narrow. We have tested no fluoride, whose gap may be several eV too narrow.", "r²SCAN+U can choose the wrong magnetic order, or give one to a crystal that really has none."], "caution": "The crystal's structure or ground state is in some doubt; see the notes after the results.", "structure": {"cell": {"a": 7.666, "b": 10.916, "c": 6.574}, "sites": [["Mn", "4a", 0, 0, 0], ["V", "4c", 0.25, 0.25, 0.25], ["O", "8h", 0, 0.0695, 0.6946], ["H", "16j", 0.1011, 0.0917, 0.6135], ["F", "4e", 0, 0.25, 0.3292], ["F", "16j", 0.2103, 0.1248, 0.0497]], "relaxed_in": "r²SCAN+U (U = 1.7 eV on Mn and 1 eV on V)", "starting_structure": "a calculated one from the Materials Project"}, "values": {"electronic_permittivity": 2.21, "refractive_index": 1.49, "principal_refractive_indices": [1.482, 1.483, 1.492], "birefringence": 0.01, "reflectance_below_the_gap": 0.038, "electronic_polarisability_Å3_per_formula_unit": 9.42, "electronic_permittivity_tensor": [[2.23, 0, 0], [0, 2.2, 0], [0, 0, 2.2]], "born_charges_e": [{"site": "Mn", "mean": 2.39, "tensor": [[2.44, 0, 0], [0, 2.42, -0.02], [0, 0.15, 2.33]]}, {"site": "V", "mean": 3.4, "tensor": [[3.19, 0, 0.11], [0, 3.71, 0], [0.21, 0, 3.29]]}, {"site": "O", "mean": -0.98, "tensor": [[-0.99, 0, 0], [0, -0.8, 0.11], [0, 0.13, -1.15]]}, {"site": "H", "mean": 0.53, "tensor": [[0.68, 0.08, -0.2], [0.13, 0.42, -0.05], [-0.3, -0.04, 0.51]]}, {"site": "F1", "mean": -1.16, "tensor": [[-2.15, 0, 0], [0, -0.65, 0], [0, 0, -0.66]]}, {"site": "F2", "mean": -1.2, "tensor": [[-1.05, -0.28, -0.07], [-0.27, -1.39, -0.59], [-0.08, -0.59, -1.17]]}]}, "ground_state": {"method": "r²SCAN+U", "program": "dft", "energy_above_hull_meV_per_atom": 0, "magnetic_order": "antiferromagnetic", "kind_of_order_is_decided_in_this_method": false}, "notes_on_the_results": {"notes": ["The remaining notes are on the crystal's structure and ground state.", "The magnetic order is undecided, since the lowest states are too close to rank with confidence.", "The gap depends on the order: in r²SCAN+U and on the same k-points, another state, with a net moment of 5.0 μB per formula unit, has a gap that is 0.05 eV narrower."]}, "run_times": {"this_property": ["HSE06 single point (26 atoms, 16 k-points, spin-polarised): 17 min on 16 vCPUs (AMD EPYC).", "HSE06 DFPT permittivity and Born charges with their ground state (26 atoms, 16 k-points, further k-points of its own for the field's response, spin-polarised): 14 min on 32 vCPUs (Intel Xeon).", "Together these used 12 vCPU-hours."]}}